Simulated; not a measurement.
{"material": "NiSi on GaP(001)", "family": "semiconductors under one contact", "design": {"semiconductor": "GaP", "face": "(001)", "contact": "NiSi"}, "name": "NiSi on GaP(001)", "semiconductor": "GaP", "semiconductor_face": "(001)", "contact": "NiSi", "contact_structure": "MnP type", "contact_space_group": "Pnma", "spin": "none, so any magnetic order is left out", "terminating_element": null, "segregated_element": null, "method": "Periodic cells of alternating semiconductor and contact, each with two interfaces and its own orientation of the contact, which takes the strain. The learned potential PET-MAD chose each cell's endings and arrangement. Our DFT code then relaxed all but the semiconductor's middle in r²SCAN (PAW, 480 eV). A barrier joins r²SCAN's Fermi level to the bulk's HSE06 band edges through the electrostatic potential in that middle, with spin–orbit coupling in the valence edge. It and the interface energy are means of the cell's two interfaces. The interface energy is against the bulk semiconductor and the strained contact, whose strain energy is the learned potential's, at the chemical potentials given, which are in the middle of any range that is left free, and against the pure element for any added atoms. That with no reservoir has each cell at the potentials that favour it least, of those that the two crystals allow. A relaxation has settled once its forces are under 0.12 eV/Å and the next step promises under 0.03 eV, or once they are under 0.35 eV/Å and two steps have gained under 0.03 eV.", "check_against_measurements": {"summary": "The calculated electron barriers were compared with 84 published values, for cleanly laid metals and a few silicides on 16 semiconductors, and their difference between two semiconductors under one contact was 0.42 eV off (root mean square), or 0.38 eV without two partly finished cases. Diamond, SiC, GaN and ZnO were then set aside, as their barriers had been 0.6 to 1.2 eV off in separate checks of changing the contact, and on the other eleven it was 0.30 eV off, against 0.58 eV for predicting none, with barriers that were 0.16 eV too low on average, and nearly 0.4 eV on ZnS, ZnTe and CdTe. The difference between two contacts on one III–V crystal was worse than predicting none, and so was that between two nitrides or other such compounds on Si or Ge. On Ge, counting a later comparison, six of the seven contacts that were calculated under 0.35 eV measure 0.49 to 0.60. The ordered alloys, InAs, GaSb, AlSb, AlP, BP, BAs, BeTe, CdSe, the polar faces of CdS, compound contacts on any of these but Si and Ge, hole barriers, interface energies and the effect of changing the face are unchecked.", "properties": {"electron barrier": {"bar": "missed, with an error in a change of 0.42 eV, against a bar of 0.40 and 1.50 for predicting no change, once two partly finished cases are counted", "least_change_taken_as_resolved": "0.45 eV"}}, "failed": {"a barrier's change between two contacts on one III–V crystal": "an error in a change of 0.22 eV, against a bar of 0.40 and 0.17 for predicting no change", "a barrier's change between two nitrides or other such compounds on Si or Ge": "an error in a change of 0.36 eV, against a bar of 0.40 and 0.26 for predicting no change"}}, "notes": ["every interface is clean and at 0 K; the search lets the outer 3 to 4 Å of each crystal mix, which for a reactive metal can take up most or all of the contact, as that may be only 11 Å thick", "the search is short and can miss the lowest arrangement, and the barriers have no image lowering or band bending", "the k-mesh is shifted to leave out the zone's centre, so states at a band's very edge aren't sampled; a negative barrier means that the Fermi level lies in the band, and its size is rough", "VASP supplied the band edges' small steps from the k-mesh to the true extrema, and the spin–orbit shift"], "caution": "Some of these results are doubtful; see the notes after them.", "electron_barrier_eV": 1.18, "hole_barrier_eV": 1.06, "hse06_band_gap_eV": 2.23, "interface_energy_J_per_m2": 1.32, "interface_energy_with_no_reservoir_J_per_m2": 2.04, "values_are": "means over the cells", "cells_without_a_result": 0, "barrier_standard_error_eV": 0.07, "barrier_standard_error_is": "from the 0.14 eV by which such a contact's cells usually scatter", "chemical_potentials_against_the_elements_eV": {"Ga": -0.53, "P": -0.53, "Ni": -0.48, "Si": -0.48}, "cells": [{"contact_face": "(100)", "contact_strains_percent": [1.2, -5.5], "area_angstrom2": 89.1, "formula": "Ga54Ni71P60Si60", "electron_barrier_eV": 1.14, "hole_barrier_eV": 1.09, "interface_energy_J_per_m2": 1.24, "k_mesh": [4, 4, 1], "largest_force_eV_per_angstrom": 0.059, "relaxation_settled": true, "thickest_mixed_layer_angstrom": 0.0, "contact_atoms": 131, "contact_atoms_over_3.6_angstrom_from_the_semiconductors": 92, "structure_from_the_learned_potential": {"lattice_angstrom": [[3.854, 7.707, 0.0], [-7.707, 7.707, 0.0], [0.848, -2.957, 43.01]], "species": ["Ni", "Ni", "Ni", "Ni", "Ni", "Ni", "Ni", "Ni", "Ni", "Ni", "Si", "Si", "Si", "Si", "Si", "Si", "Si", "Si", "Si", "Si", "Ni", "Ni", "Ni", "Ni", "Ni", "Ni", "Ni", "Ni", "Ni", "Ni", "P", "P", "P", "P", "P", "P", "Ga", "Ga", "Ga", "Ga", "Ga", "Ga", "P", "P", "P", "P", "P", "P", "Ga", "Ga", "Ga", "Ga", "Ga", "Ga", "P", "P", "P", "P", "P", "P", "Ga", "Ga", "Ga", "Ga", "Ga", "Ga", "P", "P", "P", "P", "P", "P", "Ga", "Ga", "Ga", "Ga", "Ga", "Ga", "P", "P", "P", "P", "P", "P", "Ga", "Ga", "Ga", "Ga", "Ga", "Ga", "P", "P", "P", "P", "P", "P", "Ga", "Ga", "Ga", "Ga", "Ga", "Ga", "P", "P", "P", "P", "P", "P", "Ga", "Ga", "Ga", "Ga", "Ga", "Ga", "P", "P", "P", "P", "P", "P", "Ga", "Ga", "Ga", "Ga", "Ga", "Ga", "P", "P", "P", "P", "P", "P", "Ga", "Ga", "Ga", "Ga", "Ga", "Ga", "P", "P", "P", "P", "P", "P", "Ni", "Ni", "Ni", "Ni", "Ni", "Ni", "Ni", "Ni", "Ni", "Ni", "Ni", "Si", "Si", "Si", "Si", "Si", "Si", "Si", "Si", "Si", "Si", "Ni", "Ni", "Ni", "Ni", "Ni", "Ni", "Ni", "Ni", "Ni", "Ni", "Si", "Si", "Si", "Si", "Si", "Si", "Si", "Si", "Si", "Si", "Ni", "Ni", "Ni", "Ni", "Ni", "Ni", "Ni", "Ni", "Ni", "Ni", "Si", "Si", "Si", "Si", "Si", "Si", "Si", "Si", "Si", "Si", "Ni", "Ni", "Ni", "Ni", "Ni", "Ni", "Ni", "Ni", "Ni", "Ni", "Si", "Si", "Si", "Si", "Si", "Si", "Si", "Si", "Si", "Si", "Ni", "Ni", "Ni", "Ni", "Ni", "Ni", "Ni", "Ni", "Ni", "Ni", "Si", "Si", "Si", "Si", "Si", "Si", "Si", "Si", "Si", "Si"], "cartesian_positions_angstrom": [[-7.44, 7.644, -16.989], [-0.559, 3.11, -16.972], [-1.328, 6.104, -16.941], [-2.082, 9.295, -16.914], [-2.823, 12.325, -16.863], [0.339, 8.228, -16.894], [-5.024, 6.692, -16.856], [-5.856, 9.917, -16.849], [1.121, 5.232, -16.808], [-0.473, 11.427, -16.808], [2.48, 8.879, -16.058], [-2.257, 4.226, -15.97], [-3.807, 10.445, -15.921], [-2.921, 7.416, -15.921], [-4.434, 13.536, -15.849], [-6.027, 8.097, -15.341], [-0.594, 9.622, -15.199], [-0.057, 6.541, -15.148], [0.809, 3.596, -15.122], [-1.478, 12.838, -14.99], [-1.243, 2.814, -14.504], [1.076, 8.354, -14.446], [3.501, 7.661, -14.388], [-2.059, 5.871, -14.343], [-2.651, 9.29, -14.294], [-5.293, 9.906, -14.25], [-3.589, 12.018, -14.238], [1.781, 5.644, -14.229], [-3.659, 3.801, -14.205], [-4.335, 7.085, -14.214], [-1.859, 11.088, -13.2], [-5.926, 8.114, -13.021], [-2.048, 7.611, -13.03], [-5.671, 11.618, -12.935], [-1.804, 4.18, -12.908], [1.911, 7.309, -12.774], [-3.798, 3.821, -11.621], [-0.117, 7.712, -11.608], [-3.894, 7.655, -11.598], [-3.722, 11.598, -11.58], [0.093, 3.889, -11.532], [3.834, 7.723, -11.516], [-3.849, 9.626, -10.267], [-0.007, 9.625, -10.248], [-3.92, 5.74, -10.238], [-0.013, 1.953, -10.198], [-0.002, 5.809, -10.184], [-3.772, 13.492, -10.187], [-1.936, 9.624, -8.873], [-1.957, 5.763, -8.872], [-5.761, 9.649, -8.865], [1.947, 5.799, -8.858], [1.906, 9.638, -8.848], [-5.757, 5.771, -8.788], [-1.933, 7.697, -7.511], [1.93, 3.864, -7.505], [1.94, 7.714, -7.492], [-1.945, 3.853, -7.493], [-5.765, 7.726, -7.488], [-1.933, 11.534, -7.48], [0.01, 0.006, -6.124], [-0.003, 3.856, -6.135], [-0.002, 7.705, -6.136], [-3.859, 3.85, -6.119], [-3.843, 7.712, -6.123], [-3.86, 11.56, -6.123], [0.0, 1.927, -4.769], [0.0, 5.781, -4.769], [0.0, 9.634, -4.769], [-3.854, 5.781, -4.769], [-3.854, 9.634, -4.769], [-3.854, 13.488, -4.769], [-5.781, 5.781, -3.406], [-5.781, 9.634, -3.406], [1.927, 5.781, -3.406], [-1.927, 1.927, -3.406], [-1.927, 5.781, -3.406], [-1.927, 9.634, -3.406], [-5.781, 7.708, -2.044], [1.927, 3.854, -2.044], [1.927, 7.708, -2.044], [-1.927, 3.854, -2.044], [-1.927, 7.708, -2.044], [-1.927, 11.561, -2.044], [-3.854, 3.854, -0.681], [-3.854, 7.708, -0.681], [-3.854, 11.561, -0.681], [0.0, 0.0, -0.681], [0.0, 3.854, -0.681], [0.0, 7.708, -0.681], [-3.854, 5.781, 0.681], [-3.854, 9.634, 0.681], [-3.854, 13.488, 0.681], [0.0, 1.927, 0.681], [0.0, 5.781, 0.681], [0.0, 9.634, 0.681], [1.927, 9.634, 2.044], [-1.927, 5.781, 2.044], [-1.927, 9.634, 2.044], [-5.781, 5.781, 2.044], [-5.781, 9.634, 2.044], [1.927, 5.781, 2.044], [-1.927, 3.854, 3.406], [-1.927, 7.708, 3.406], [-1.927, 11.561, 3.406], [-5.781, 7.708, 3.406], [1.927, 3.854, 3.406], [1.927, 7.708, 3.406], [0.0, 0.0, 4.769], [0.0, 3.854, 4.769], [0.0, 7.708, 4.769], [-3.854, 3.854, 4.769], [-3.854, 7.708, 4.769], [-3.854, 11.561, 4.769], [-0.001, 1.926, 6.128], [-0.012, 5.78, 6.142], [0.015, 9.635, 6.13], [-3.835, 5.776, 6.138], [-3.854, 9.633, 6.134], [-3.882, 13.49, 6.133], [-1.932, 13.479, 7.443], [-1.915, 9.628, 7.476], [-5.785, 9.643, 7.488], [-1.914, 1.931, 7.502], [1.903, 5.824, 7.516], [-1.919, 5.744, 7.538], [-5.785, 7.677, 8.816], [-1.937, 11.576, 8.824], [-1.838, 7.709, 8.842], [1.846, 3.876, 8.837], [1.948, 7.758, 8.92], [-1.952, 3.794, 8.932], [-3.815, 7.639, 10.072], [-3.902, 11.6, 10.082], [-7.658, 7.738, 10.245], [-0.068, 11.447, 10.266], [-0.033, 3.897, 10.318], [0.041, 7.789, 10.326], [-3.967, 9.586, 11.403], [-3.584, 5.759, 11.525], [0.078, 5.822, 11.649], [0.462, 1.943, 11.728], [-3.893, 13.56, 11.732], [-0.486, 9.62, 11.812], [-1.772, 12.995, 12.245], [-3.724, 11.546, 12.542], [3.416, 7.769, 12.896], [-1.851, 5.983, 12.905], [-3.56, 3.872, 12.945], [-2.495, 9.307, 12.952], [-1.143, 2.95, 12.972], [1.924, 5.544, 12.959], [-5.33, 9.73, 13.054], [-4.186, 7.264, 13.056], [1.018, 8.686, 13.119], [-6.253, 6.757, 13.764], [-1.832, 11.281, 13.821], [-0.15, 4.817, 13.81], [-1.021, 7.906, 13.897], [0.363, 1.784, 14.107], [-4.844, 11.778, 14.475], [2.031, 7.187, 14.564], [-3.294, 5.675, 14.569], [-2.618, 2.623, 14.655], [-3.997, 8.808, 14.695], [-1.957, 9.438, 15.512], [-1.188, 6.178, 15.508], [-2.772, 12.579, 15.517], [-7.394, 7.672, 15.545], [-0.518, 3.267, 15.593], [1.202, 5.277, 15.571], [-0.412, 11.591, 15.599], [-5.746, 9.989, 15.615], [0.408, 8.386, 15.635], [-4.907, 6.888, 15.639], [-4.496, 13.584, 16.516], [2.514, 8.995, 16.502], [-2.19, 4.409, 16.558], [-2.799, 7.495, 16.515], [-3.635, 10.67, 16.495], [0.949, 3.622, 17.269], [0.188, 6.674, 17.242], [-0.567, 9.821, 17.242], [-1.361, 12.915, 17.278], [-5.973, 8.244, 17.242], [-3.436, 12.299, 18.2], [3.502, 7.638, 18.167], [-1.132, 3.003, 18.18], [-1.896, 6.105, 18.185], [-2.653, 9.226, 18.153], [1.846, 5.494, 18.256], [1.081, 8.572, 18.225], [-3.554, 3.984, 18.272], [-4.28, 7.088, 18.232], [-5.07, 10.137, 18.209], [-6.375, 6.472, 19.162], [0.549, 1.812, 19.153], [-0.239, 4.895, 19.17], [-1.003, 7.998, 19.141], [-1.771, 11.088, 19.171], [-4.855, 11.84, 19.903], [2.085, 7.212, 19.887], [-2.546, 2.582, 19.891], [-3.315, 5.7, 19.902], [-4.061, 8.781, 19.876], [-2.768, 12.469, 20.822], [-7.393, 7.815, 20.814], [-0.455, 3.184, 20.812], [-1.231, 6.292, 20.813], [-1.988, 9.364, 20.806], [1.181, 5.338, 20.881], [0.415, 8.408, 20.864], [-0.347, 11.516, 20.879], [-4.973, 6.912, 20.878], [-5.741, 9.952, 20.866], [-4.446, 13.651, 21.816], [2.495, 9.012, 21.787], [-2.113, 4.409, 21.8], [-2.895, 7.492, 21.804], [-3.654, 10.57, 21.789], [0.96, 3.618, 22.527], [0.172, 6.703, 22.538], [-0.573, 9.798, 22.52], [-1.342, 12.902, 22.532], [-5.988, 8.255, 22.534], [-3.418, 12.27, 23.445], [3.484, 7.662, 23.456], [-1.12, 3.006, 23.442], [-1.907, 6.125, 23.474], [-2.662, 9.193, 23.447], [1.842, 5.499, 23.517], [1.079, 8.581, 23.494], [-3.531, 3.983, 23.507], [-4.312, 7.077, 23.531], [-5.067, 10.127, 23.506], [-6.402, 6.468, 24.438], [0.571, 1.835, 24.438], [-0.259, 4.896, 24.446], [-0.994, 8.014, 24.446], [-1.738, 11.043, 24.424], [-4.833, 11.808, 25.152], [2.016, 7.22, 25.161], [-2.544, 2.574, 25.136], [-3.344, 5.679, 25.188], [-4.058, 8.815, 25.196]]}, "structure_relaxed_in_r2scan": {"lattice_angstrom": [[3.854, 7.707, 0.0], [-7.707, 7.707, 0.0], [0.867, -2.949, 43.0]], "species": ["Ni", "Ni", "Ni", "Ni", "Ni", "Ni", "Ni", "Ni", "Ni", "Ni", "Si", "Si", "Si", "Si", "Si", "Si", "Si", "Si", "Si", "Si", "Ni", "Ni", "Ni", "Ni", "Ni", "Ni", "Ni", "Ni", "Ni", "Ni", "P", "P", "P", "P", "P", "P", "Ga", "Ga", "Ga", "Ga", "Ga", "Ga", "P", "P", "P", "P", "P", "P", "Ga", "Ga", "Ga", "Ga", "Ga", "Ga", "P", "P", "P", "P", "P", "P", "Ga", "Ga", "Ga", "Ga", "Ga", "Ga", "P", "P", "P", "P", "P", "P", "Ga", "Ga", "Ga", "Ga", "Ga", "Ga", "P", "P", "P", "P", "P", "P", "Ga", "Ga", "Ga", "Ga", "Ga", "Ga", "P", "P", "P", "P", "P", "P", "Ga", "Ga", "Ga", "Ga", "Ga", "Ga", "P", "P", "P", "P", "P", "P", "Ga", "Ga", "Ga", "Ga", "Ga", "Ga", "P", "P", "P", "P", "P", "P", "Ga", "Ga", "Ga", "Ga", "Ga", "Ga", "P", "P", "P", "P", "P", "P", "Ga", "Ga", "Ga", "Ga", "Ga", "Ga", "P", "P", "P", "P", "P", "P", "Ni", "Ni", "Ni", "Ni", "Ni", "Ni", "Ni", "Ni", "Ni", "Ni", "Ni", "Si", "Si", "Si", "Si", "Si", "Si", "Si", "Si", "Si", "Si", "Ni", "Ni", "Ni", "Ni", "Ni", "Ni", "Ni", "Ni", "Ni", "Ni", "Si", "Si", "Si", "Si", "Si", "Si", "Si", "Si", "Si", "Si", "Ni", "Ni", "Ni", "Ni", "Ni", "Ni", "Ni", "Ni", "Ni", "Ni", "Si", "Si", "Si", "Si", "Si", "Si", "Si", "Si", "Si", "Si", "Ni", "Ni", "Ni", "Ni", "Ni", "Ni", "Ni", "Ni", "Ni", "Ni", "Si", "Si", "Si", "Si", "Si", "Si", "Si", "Si", "Si", "Si", "Ni", "Ni", "Ni", "Ni", "Ni", "Ni", "Ni", "Ni", "Ni", "Ni", "Si", "Si", "Si", "Si", "Si", "Si", "Si", "Si", "Si", "Si"], "cartesian_positions_angstrom": [[-7.442, 7.611, -16.977], [-0.584, 3.107, -16.961], [-1.349, 6.109, -16.936], [-2.091, 9.304, -16.907], [-2.831, 12.328, -16.858], [0.33, 8.221, -16.869], [-5.042, 6.662, -16.866], [-5.884, 9.937, -16.842], [1.1, 5.191, -16.781], [-0.485, 11.438, -16.779], [2.473, 8.831, -16.07], [-2.269, 4.226, -15.915], [-3.829, 10.439, -15.91], [-2.972, 7.422, -15.931], [-4.452, 13.51, -15.835], [-5.984, 8.111, -15.376], [-0.574, 9.634, -15.205], [-0.066, 6.494, -15.152], [0.759, 3.578, -15.074], [-1.481, 12.858, -14.958], [-1.274, 2.728, -14.506], [1.063, 8.312, -14.447], [3.542, 7.65, -14.388], [-2.071, 5.931, -14.335], [-2.626, 9.316, -14.297], [-5.318, 9.912, -14.25], [-3.576, 11.986, -14.253], [1.762, 5.656, -14.213], [-3.688, 3.819, -14.174], [-4.343, 7.102, -14.184], [-1.866, 11.119, -13.162], [-5.961, 8.098, -13.043], [-2.038, 7.658, -13.009], [-5.673, 11.624, -12.929], [-1.754, 4.179, -12.969], [1.945, 7.309, -12.779], [-3.742, 3.83, -11.64], [-0.11, 7.738, -11.616], [-3.922, 7.649, -11.624], [-3.701, 11.621, -11.597], [0.1, 3.907, -11.534], [3.849, 7.72, -11.495], [-3.858, 9.631, -10.292], [0.012, 9.646, -10.245], [-3.898, 5.741, -10.246], [-0.018, 1.961, -10.199], [0.013, 5.83, -10.191], [-3.773, 13.493, -10.175], [-1.938, 9.632, -8.899], [-1.943, 5.776, -8.88], [-5.762, 9.648, -8.88], [1.95, 5.803, -8.856], [1.913, 9.64, -8.843], [-5.744, 5.769, -8.797], [-1.928, 7.709, -7.518], [1.93, 3.862, -7.505], [1.942, 7.716, -7.483], [-1.938, 3.863, -7.494], [-5.758, 7.726, -7.491], [-1.931, 11.534, -7.484], [0.016, 0.005, -6.13], [-0.0, 3.855, -6.139], [-0.002, 7.705, -6.14], [-3.858, 3.849, -6.126], [-3.839, 7.713, -6.13], [-3.859, 11.559, -6.13], [0.0, 1.927, -4.769], [0.0, 5.781, -4.769], [0.0, 9.634, -4.769], [-3.854, 5.781, -4.769], [-3.854, 9.634, -4.769], [-3.854, 13.488, -4.769], [-5.781, 5.781, -3.406], [-5.781, 9.634, -3.406], [1.927, 5.781, -3.406], [-1.927, 1.927, -3.406], [-1.927, 5.781, -3.406], [-1.927, 9.634, -3.406], [-5.781, 7.708, -2.044], [1.927, 3.854, -2.044], [1.927, 7.708, -2.044], [-1.927, 3.854, -2.044], [-1.927, 7.708, -2.044], [-1.927, 11.561, -2.044], [-3.854, 3.854, -0.681], [-3.854, 7.708, -0.681], [-3.854, 11.561, -0.681], [0.0, 0.0, -0.681], [0.0, 3.854, -0.681], [0.0, 7.708, -0.681], [-3.854, 5.781, 0.681], [-3.854, 9.634, 0.681], [-3.854, 13.488, 0.681], [0.0, 1.927, 0.681], [0.0, 5.781, 0.681], [0.0, 9.634, 0.681], [1.927, 9.634, 2.044], [-1.927, 5.781, 2.044], [-1.927, 9.634, 2.044], [-5.781, 5.781, 2.044], [-5.781, 9.634, 2.044], [1.927, 5.781, 2.044], [-1.927, 3.854, 3.406], [-1.927, 7.708, 3.406], [-1.927, 11.561, 3.406], [-5.781, 7.708, 3.406], [1.927, 3.854, 3.406], [1.927, 7.708, 3.406], [0.0, 0.0, 4.769], [0.0, 3.854, 4.769], [0.0, 7.708, 4.769], [-3.854, 3.854, 4.769], [-3.854, 7.708, 4.769], [-3.854, 11.561, 4.769], [-0.002, 1.927, 6.128], [-0.01, 5.78, 6.143], [0.012, 9.635, 6.129], [-3.838, 5.778, 6.135], [-3.855, 9.634, 6.135], [-3.882, 13.488, 6.132], [-1.936, 13.479, 7.449], [-1.918, 9.625, 7.484], [-5.788, 9.643, 7.495], [-1.918, 1.929, 7.502], [1.904, 5.823, 7.525], [-1.924, 5.742, 7.539], [-5.803, 7.677, 8.82], [-1.925, 11.573, 8.834], [-1.854, 7.701, 8.846], [1.846, 3.875, 8.845], [1.934, 7.763, 8.923], [-1.955, 3.792, 8.932], [-3.835, 7.623, 10.08], [-3.896, 11.598, 10.086], [-7.677, 7.743, 10.255], [-0.058, 11.435, 10.291], [-0.038, 3.89, 10.332], [0.024, 7.786, 10.337], [-3.949, 9.58, 11.393], [-3.581, 5.755, 11.554], [0.082, 5.824, 11.637], [0.489, 1.95, 11.73], [-3.943, 13.568, 11.714], [-0.516, 9.589, 11.834], [-1.798, 13.051, 12.22], [-3.742, 11.582, 12.523], [3.429, 7.786, 12.876], [-1.831, 5.991, 12.902], [-3.578, 3.846, 12.918], [-2.529, 9.338, 12.979], [-1.126, 2.928, 12.973], [1.906, 5.578, 12.973], [-5.3, 9.72, 13.038], [-4.17, 7.282, 13.056], [1.016, 8.7, 13.125], [-6.238, 6.78, 13.759], [-1.859, 11.329, 13.798], [-0.148, 4.802, 13.794], [-1.033, 7.923, 13.871], [0.389, 1.788, 14.101], [-4.837, 11.793, 14.472], [2.057, 7.217, 14.559], [-3.287, 5.665, 14.547], [-2.594, 2.632, 14.652], [-4.01, 8.795, 14.721], [-1.965, 9.426, 15.503], [-1.19, 6.178, 15.487], [-2.769, 12.582, 15.529], [-7.373, 7.678, 15.541], [-0.495, 3.268, 15.59], [1.2, 5.297, 15.562], [-0.412, 11.585, 15.575], [-5.742, 9.991, 15.617], [0.405, 8.377, 15.631], [-4.906, 6.854, 15.641], [-4.489, 13.59, 16.522], [2.519, 8.985, 16.497], [-2.181, 4.398, 16.555], [-2.804, 7.48, 16.52], [-3.629, 10.667, 16.498], [0.961, 3.634, 17.268], [0.188, 6.673, 17.242], [-0.576, 9.82, 17.229], [-1.346, 12.889, 17.292], [-5.958, 8.243, 17.244], [-3.433, 12.288, 18.208], [3.497, 7.652, 18.166], [-1.123, 2.987, 18.179], [-1.901, 6.1, 18.18], [-2.657, 9.218, 18.156], [1.858, 5.507, 18.261], [1.08, 8.592, 18.228], [-3.53, 3.963, 18.283], [-4.277, 7.088, 18.244], [-5.062, 10.144, 18.218], [-6.38, 6.481, 19.152], [0.558, 1.814, 19.157], [-0.238, 4.899, 19.152], [-1.003, 7.998, 19.134], [-1.762, 11.082, 19.166], [-4.857, 11.847, 19.903], [2.086, 7.219, 19.883], [-2.539, 2.581, 19.905], [-3.31, 5.693, 19.9], [-4.07, 8.781, 19.881], [-2.768, 12.469, 20.806], [-7.387, 7.815, 20.817], [-0.453, 3.2, 20.809], [-1.223, 6.287, 20.809], [-1.987, 9.364, 20.799], [1.183, 5.336, 20.876], [0.417, 8.4, 20.861], [-0.346, 11.514, 20.889], [-4.974, 6.892, 20.879], [-5.741, 9.96, 20.873], [-4.442, 13.645, 21.806], [2.506, 9.014, 21.78], [-2.108, 4.413, 21.797], [-2.891, 7.476, 21.79], [-3.65, 10.566, 21.781], [0.966, 3.625, 22.533], [0.183, 6.698, 22.54], [-0.564, 9.785, 22.517], [-1.354, 12.894, 22.533], [-5.983, 8.248, 22.536], [-3.428, 12.262, 23.439], [3.481, 7.642, 23.445], [-1.124, 3.012, 23.431], [-1.908, 6.128, 23.469], [-2.662, 9.172, 23.414], [1.852, 5.505, 23.519], [1.092, 8.58, 23.488], [-3.536, 3.987, 23.493], [-4.309, 7.071, 23.526], [-5.061, 10.131, 23.497], [-6.404, 6.463, 24.439], [0.566, 1.835, 24.433], [-0.254, 4.908, 24.451], [-0.983, 8.024, 24.445], [-1.743, 11.028, 24.401], [-4.84, 11.786, 25.153], [2.016, 7.234, 25.168], [-2.537, 2.576, 25.121], [-3.35, 5.688, 25.188], [-4.046, 8.824, 25.177]]}}, {"contact_face": "(100)", "contact_strains_percent": [-2.1, -2.3], "area_angstrom2": 89.1, "formula": "Ga54Ni70P60Si60", "electron_barrier_eV": 1.11, "hole_barrier_eV": 1.12, "interface_energy_J_per_m2": 1.33, "k_mesh": [6, 2, 1], "largest_force_eV_per_angstrom": 0.061, "relaxation_settled": true, "thickest_mixed_layer_angstrom": 0.0, "contact_atoms": 130, "contact_atoms_over_3.6_angstrom_from_the_semiconductors": 92, "structure_from_the_learned_potential": {"lattice_angstrom": [[3.854, 3.854, 0.0], [-11.561, 11.561, 0.0], [3.03, 0.71, 42.968]], "species": ["Ni", "Ni", "Ni", "Ni", "Ni", "Ni", "Ni", "Ni", "Ni", "Ni", "Si", "Si", "Si", "Si", "Si", "Si", "Si", "Si", "Si", "Si", "Ni", "Ni", "Ni", "Ni", "Ni", "Ni", "Ni", "Ni", "Ni", "Ni", "P", "P", "P", "P", "P", "P", "Ga", "Ga", "Ga", "Ga", "Ga", "Ga", "P", "P", "P", "P", "P", "P", "Ga", "Ga", "Ga", "Ga", "Ga", "Ga", "P", "P", "P", "P", "P", "P", "Ga", "Ga", "Ga", "Ga", "Ga", "Ga", "P", "P", "P", "P", "P", "P", "Ga", "Ga", "Ga", "Ga", "Ga", "Ga", "P", "P", "P", "P", "P", "P", "Ga", "Ga", "Ga", "Ga", "Ga", "Ga", "P", "P", "P", "P", "P", "P", "Ga", "Ga", "Ga", "Ga", "Ga", "Ga", "P", "P", "P", "P", "P", "P", "Ga", "Ga", "Ga", "Ga", "Ga", "Ga", "P", "P", "P", "P", "P", "P", "Ga", "Ga", "Ga", "Ga", "Ga", "Ga", "P", "P", "P", "P", "P", "P", "Ga", "Ga", "Ga", "Ga", "Ga", "Ga", "P", "P", "P", "P", "P", "P", "Ni", "Ni", "Ni", "Ni", "Ni", "Ni", "Ni", "Ni", "Ni", "Ni", "Si", "Si", "Si", "Si", "Si", "Si", "Si", "Si", "Si", "Si", "Ni", "Ni", "Ni", "Ni", "Ni", "Ni", "Ni", "Ni", "Ni", "Ni", "Si", "Si", "Si", "Si", "Si", "Si", "Si", "Si", "Si", "Si", "Ni", "Ni", "Ni", "Ni", "Ni", "Ni", "Ni", "Ni", "Ni", "Ni", "Si", "Si", "Si", "Si", "Si", "Si", "Si", "Si", "Si", "Si", "Ni", "Ni", "Ni", "Ni", "Ni", "Ni", "Ni", "Ni", "Ni", "Ni", "Si", "Si", "Si", "Si", "Si", "Si", "Si", "Si", "Si", "Si", "Ni", "Ni", "Ni", "Ni", "Ni", "Ni", "Ni", "Ni", "Ni", "Ni", "Si", "Si", "Si", "Si", "Si", "Si", "Si", "Si", "Si", "Si"], "cartesian_positions_angstrom": [[1.121, 3.25, -17.087], [-8.114, 12.467, -17.0], [-3.406, 7.841, -16.932], [-1.223, 5.587, -16.934], [-5.808, 10.221, -16.915], [-3.176, 10.459, -16.883], [-7.817, 15.061, -16.933], [1.408, 5.862, -16.905], [-0.882, 8.135, -16.865], [-5.549, 12.817, -16.835], [-5.445, 8.16, -16.061], [-10.224, 12.814, -16.035], [-0.859, 3.537, -15.968], [-3.299, 5.825, -15.906], [-7.794, 10.416, -15.853], [2.171, 4.244, -15.405], [-4.727, 11.318, -15.232], [-0.089, 6.553, -15.23], [-7.218, 13.535, -15.218], [-2.39, 8.851, -15.142], [-8.742, 12.026, -14.584], [-6.503, 7.081, -14.483], [0.734, 2.778, -14.441], [-1.705, 5.182, -14.388], [-6.043, 9.628, -14.321], [-1.876, 2.366, -14.333], [-11.289, 11.779, -14.321], [-4.0, 7.432, -14.264], [-9.067, 9.474, -14.217], [-4.226, 4.68, -14.188], [-1.928, 7.165, -13.253], [1.874, 4.244, -13.086], [-5.751, 11.479, -13.013], [-9.618, 11.146, -12.843], [-5.745, 8.089, -12.778], [-2.034, 3.827, -12.763], [3.788, 3.861, -11.64], [-3.756, 7.664, -11.602], [-7.668, 11.582, -11.589], [-3.888, 11.512, -11.561], [-0.018, 3.905, -11.566], [-0.152, 7.699, -11.538], [0.034, 1.932, -10.264], [-7.742, 13.509, -10.244], [-7.694, 9.626, -10.222], [-3.775, 9.592, -10.215], [-3.9, 5.777, -10.208], [-0.028, 5.792, -10.171], [-9.633, 9.658, -8.882], [-5.759, 9.611, -8.879], [-1.902, 1.944, -8.873], [-9.635, 13.474, -8.851], [-1.957, 5.755, -8.832], [-5.778, 5.804, -8.796], [-5.776, 11.563, -7.53], [1.929, 3.859, -7.514], [-9.639, 11.559, -7.489], [-1.931, 7.697, -7.488], [-1.928, 3.84, -7.481], [-5.776, 7.724, -7.467], [-7.72, 7.713, -6.131], [-7.697, 11.559, -6.139], [-0.004, 7.701, -6.122], [-3.849, 7.71, -6.116], [-0.004, 0.001, -6.129], [0.01, 3.858, -6.129], [-7.708, 9.634, -4.769], [-7.708, 13.488, -4.769], [-3.854, 5.781, -4.769], [-3.854, 9.634, -4.769], [0.0, 1.927, -4.769], [0.0, 5.781, -4.769], [-5.781, 5.781, -3.406], [-5.781, 9.634, -3.406], [1.927, 5.781, -3.406], [-1.927, 5.781, -3.406], [-9.634, 9.634, -3.406], [1.927, 1.927, -3.406], [-5.781, 7.708, -2.044], [-5.781, 11.561, -2.044], [-1.927, 3.854, -2.044], [-1.927, 7.708, -2.044], [-9.634, 11.561, -2.044], [1.927, 3.854, -2.044], [0.0, 7.708, -0.681], [-3.854, 7.708, -0.681], [0.0, 0.0, -0.681], [0.0, 3.854, -0.681], [-3.854, 11.561, -0.681], [-7.708, 11.561, -0.681], [-3.854, 5.781, 0.681], [-3.854, 9.634, 0.681], [0.0, 1.927, 0.681], [0.0, 5.781, 0.681], [-7.708, 9.634, 0.681], [-7.708, 13.488, 0.681], [1.927, 5.781, 2.044], [-1.927, 5.781, 2.044], [-9.634, 9.634, 2.044], [1.927, 1.927, 2.044], [-5.781, 5.781, 2.044], [-5.781, 9.634, 2.044], [-1.927, 3.854, 3.406], [-1.927, 7.708, 3.406], [-9.634, 11.561, 3.406], [1.927, 3.854, 3.406], [-5.781, 7.708, 3.406], [-5.781, 11.561, 3.406], [0.0, 0.0, 4.769], [0.0, 3.854, 4.769], [-3.854, 11.561, 4.769], [-7.708, 11.561, 4.769], [0.0, 7.708, 4.769], [-3.854, 7.708, 4.769], [-0.008, 1.926, 6.148], [0.012, 5.781, 6.125], [-7.709, 9.63, 6.158], [-7.706, 13.492, 6.13], [-3.845, 5.782, 6.128], [-3.874, 9.629, 6.113], [-1.949, 9.634, 7.439], [-1.901, 5.811, 7.476], [-9.624, 13.492, 7.49], [1.913, 5.759, 7.515], [-5.798, 13.488, 7.518], [-5.765, 9.617, 7.521], [-1.937, 3.882, 8.814], [-5.776, 11.55, 8.864], [-1.929, 7.753, 8.847], [-5.746, 7.631, 8.856], [-9.657, 11.595, 8.88], [1.918, 3.821, 8.904], [-3.846, 4.007, 10.171], [-0.051, 3.871, 10.217], [-7.662, 7.732, 10.208], [-7.732, 11.521, 10.229], [-3.817, 7.605, 10.238], [-0.006, 0.065, 10.276], [0.019, 5.893, 11.402], [-4.245, 9.588, 11.42], [-7.305, 13.47, 11.483], [-7.635, 9.601, 11.653], [-0.389, 1.972, 11.726], [-3.323, 5.779, 11.887], [-0.839, 8.082, 12.832], [-5.63, 12.918, 12.858], [-3.582, 7.851, 12.904], [-7.919, 15.133, 12.972], [1.486, 5.72, 12.967], [-5.786, 9.902, 12.961], [-1.342, 5.557, 13.022], [1.091, 3.094, 13.082], [-3.233, 10.357, 13.118], [-8.178, 12.59, 13.227], [-5.004, 6.246, 13.781], [-9.681, 11.061, 13.871], [-2.705, 3.931, 13.86], [-7.468, 8.578, 13.872], [-0.395, 1.674, 14.047], [-6.564, 11.644, 14.5], [0.313, 4.7, 14.595], [-1.977, 7.142, 14.55], [-8.957, 14.067, 14.689], [-4.313, 9.297, 14.698], [-8.961, 9.392, 15.481], [-4.283, 4.728, 15.495], [-2.013, 2.439, 15.538], [-11.208, 11.664, 15.578], [-6.608, 7.026, 15.521], [-1.736, 5.067, 15.564], [-6.372, 9.658, 15.558], [-3.993, 7.258, 15.568], [-8.612, 11.96, 15.647], [0.598, 2.729, 15.723], [-4.822, 11.188, 16.465], [-7.113, 13.463, 16.516], [2.134, 4.257, 16.554], [-0.209, 6.547, 16.488], [-2.48, 8.827, 16.483], [-5.573, 8.079, 17.206], [-7.9, 10.375, 17.237], [-10.179, 12.703, 17.295], [-0.994, 3.494, 17.263], [-3.281, 5.755, 17.249], [-3.255, 10.404, 18.116], [-5.551, 12.702, 18.146], [-7.87, 15.028, 18.169], [1.347, 5.808, 18.152], [-0.951, 8.1, 18.153], [-5.839, 10.124, 18.189], [-8.133, 12.422, 18.239], [1.07, 3.203, 18.251], [-1.237, 5.531, 18.223], [-3.534, 7.815, 18.206], [-7.351, 8.594, 19.104], [-9.674, 10.894, 19.132], [-0.454, 1.666, 19.125], [-2.763, 4.0, 19.13], [-5.064, 6.303, 19.106], [-4.276, 9.378, 19.851], [-6.58, 11.663, 19.873], [-8.918, 13.987, 19.872], [0.316, 4.765, 19.875], [-1.992, 7.08, 19.878], [-6.605, 7.041, 20.767], [-8.904, 9.336, 20.767], [-11.241, 11.669, 20.765], [-2.005, 2.436, 20.762], [-4.323, 4.757, 20.775], [-6.318, 9.614, 20.834], [-8.635, 11.939, 20.839], [0.59, 2.71, 20.836], [-1.732, 5.032, 20.845], [-4.04, 7.336, 20.843], [-4.796, 11.137, 21.742], [-7.105, 13.471, 21.735], [2.117, 4.239, 21.73], [-0.201, 6.558, 21.735], [-2.517, 8.854, 21.761], [-5.585, 8.062, 22.511], [-7.87, 10.376, 22.481], [-10.201, 12.717, 22.475], [-0.971, 3.466, 22.478], [-3.286, 5.783, 22.501], [-3.253, 10.404, 23.427], [-5.546, 12.693, 23.376], [-7.882, 15.046, 23.353], [1.35, 5.794, 23.382], [-0.943, 8.101, 23.4], [-5.829, 10.115, 23.472], [-8.149, 12.428, 23.439], [1.075, 3.208, 23.45], [-1.225, 5.513, 23.454], [-3.536, 7.825, 23.494], [-7.356, 8.61, 24.382], [-9.677, 10.886, 24.316], [-0.468, 1.696, 24.341], [-2.735, 3.987, 24.351], [-5.06, 6.282, 24.404], [-4.315, 9.382, 25.153], [-6.586, 11.678, 25.103], [-8.937, 13.984, 25.054], [0.329, 4.765, 25.114], [-1.951, 7.041, 25.122]]}, "structure_relaxed_in_r2scan": {"lattice_angstrom": [[3.854, 3.854, 0.0], [-11.561, 11.561, 0.0], [3.038, 0.714, 42.958]], "species": ["Ni", "Ni", "Ni", "Ni", "Ni", "Ni", "Ni", "Ni", "Ni", "Ni", "Si", "Si", "Si", "Si", "Si", "Si", "Si", "Si", "Si", "Si", "Ni", "Ni", "Ni", "Ni", "Ni", "Ni", "Ni", "Ni", "Ni", "Ni", "P", "P", "P", "P", "P", "P", "Ga", "Ga", "Ga", "Ga", "Ga", "Ga", "P", "P", "P", "P", "P", "P", "Ga", "Ga", "Ga", "Ga", "Ga", "Ga", "P", "P", "P", "P", "P", "P", "Ga", "Ga", "Ga", "Ga", "Ga", "Ga", "P", "P", "P", "P", "P", "P", "Ga", "Ga", "Ga", "Ga", "Ga", "Ga", "P", "P", "P", "P", "P", "P", "Ga", "Ga", "Ga", "Ga", "Ga", "Ga", "P", "P", "P", "P", "P", "P", "Ga", "Ga", "Ga", "Ga", "Ga", "Ga", "P", "P", "P", "P", "P", "P", "Ga", "Ga", "Ga", "Ga", "Ga", "Ga", "P", "P", "P", "P", "P", "P", "Ga", "Ga", "Ga", "Ga", "Ga", "Ga", "P", "P", "P", "P", "P", "P", "Ga", "Ga", "Ga", "Ga", "Ga", "Ga", "P", "P", "P", "P", "P", "P", "Ni", "Ni", "Ni", "Ni", "Ni", "Ni", "Ni", "Ni", "Ni", "Ni", "Si", "Si", "Si", "Si", "Si", "Si", "Si", "Si", "Si", "Si", "Ni", "Ni", "Ni", "Ni", "Ni", "Ni", "Ni", "Ni", "Ni", "Ni", "Si", "Si", "Si", "Si", "Si", "Si", "Si", "Si", "Si", "Si", "Ni", "Ni", "Ni", "Ni", "Ni", "Ni", "Ni", "Ni", "Ni", "Ni", "Si", "Si", "Si", "Si", "Si", "Si", "Si", "Si", "Si", "Si", "Ni", "Ni", "Ni", "Ni", "Ni", "Ni", "Ni", "Ni", "Ni", "Ni", "Si", "Si", "Si", "Si", "Si", "Si", "Si", "Si", "Si", "Si", "Ni", "Ni", "Ni", "Ni", "Ni", "Ni", "Ni", "Ni", "Ni", "Ni", "Si", "Si", "Si", "Si", "Si", "Si", "Si", "Si", "Si", "Si"], "cartesian_positions_angstrom": [[1.13, 3.253, -17.097], [-8.118, 12.466, -16.985], [-3.433, 7.847, -16.944], [-1.215, 5.581, -16.91], [-5.804, 10.227, -16.913], [-3.177, 10.464, -16.882], [-7.818, 15.055, -16.929], [1.402, 5.861, -16.891], [-0.893, 8.126, -16.866], [-5.559, 12.816, -16.819], [-5.468, 8.163, -16.063], [-10.239, 12.802, -16.034], [-0.848, 3.518, -15.975], [-3.305, 5.822, -15.932], [-7.802, 10.398, -15.844], [2.178, 4.259, -15.416], [-4.717, 11.314, -15.22], [-0.092, 6.57, -15.205], [-7.243, 13.556, -15.2], [-2.427, 8.86, -15.16], [-8.75, 12.026, -14.589], [-6.493, 7.076, -14.478], [0.765, 2.79, -14.466], [-1.72, 5.169, -14.365], [-6.048, 9.633, -14.326], [-1.879, 2.399, -14.303], [-11.318, 11.803, -14.278], [-3.97, 7.428, -14.278], [-9.112, 9.469, -14.225], [-4.28, 4.71, -14.215], [-1.918, 7.153, -13.254], [1.894, 4.269, -13.097], [-5.756, 11.472, -13.004], [-9.601, 11.159, -12.831], [-5.732, 8.078, -12.78], [-2.007, 3.842, -12.723], [3.814, 3.864, -11.641], [-3.762, 7.656, -11.61], [-7.654, 11.58, -11.591], [-3.886, 11.511, -11.58], [0.036, 3.884, -11.568], [-0.17, 7.717, -11.561], [0.041, 1.924, -10.255], [-7.741, 13.513, -10.243], [-7.697, 9.622, -10.225], [-3.77, 9.587, -10.225], [-3.899, 5.777, -10.208], [-0.02, 5.795, -10.194], [-9.634, 9.657, -8.887], [-5.758, 9.602, -8.894], [-1.906, 1.946, -8.882], [-9.627, 13.473, -8.848], [-1.947, 5.755, -8.848], [-5.78, 5.801, -8.802], [-5.776, 11.557, -7.535], [1.93, 3.862, -7.513], [-9.635, 11.555, -7.486], [-1.926, 7.696, -7.489], [-1.923, 3.844, -7.484], [-5.775, 7.723, -7.467], [-7.722, 7.713, -6.137], [-7.694, 11.557, -6.143], [-0.0, 7.7, -6.128], [-3.848, 7.709, -6.121], [-0.003, 0.0, -6.133], [0.011, 3.857, -6.134], [-7.708, 9.634, -4.769], [-7.708, 13.488, -4.769], [-3.854, 5.781, -4.769], [-3.854, 9.634, -4.769], [0.0, 1.927, -4.769], [0.0, 5.781, -4.769], [-5.781, 5.781, -3.406], [-5.781, 9.634, -3.406], [1.927, 5.781, -3.406], [-1.927, 5.781, -3.406], [-9.634, 9.634, -3.406], [1.927, 1.927, -3.406], [-5.781, 7.708, -2.044], [-5.781, 11.561, -2.044], [-1.927, 3.854, -2.044], [-1.927, 7.708, -2.044], [-9.634, 11.561, -2.044], [1.927, 3.854, -2.044], [0.0, 7.708, -0.681], [-3.854, 7.708, -0.681], [0.0, 0.0, -0.681], [0.0, 3.854, -0.681], [-3.854, 11.561, -0.681], [-7.708, 11.561, -0.681], [-3.854, 5.781, 0.681], [-3.854, 9.634, 0.681], [0.0, 1.927, 0.681], [0.0, 5.781, 0.681], [-7.708, 9.634, 0.681], [-7.708, 13.488, 0.681], [1.927, 5.781, 2.044], [-1.927, 5.781, 2.044], [-9.634, 9.634, 2.044], [1.927, 1.927, 2.044], [-5.781, 5.781, 2.044], [-5.781, 9.634, 2.044], [-1.927, 3.854, 3.406], [-1.927, 7.708, 3.406], [-9.634, 11.561, 3.406], [1.927, 3.854, 3.406], [-5.781, 7.708, 3.406], [-5.781, 11.561, 3.406], [0.0, 0.0, 4.769], [0.0, 3.854, 4.769], [-3.854, 11.561, 4.769], [-7.708, 11.561, 4.769], [0.0, 7.708, 4.769], [-3.854, 7.708, 4.769], [-0.008, 1.926, 6.145], [0.009, 5.78, 6.126], [-7.706, 9.631, 6.16], [-7.705, 13.49, 6.125], [-3.845, 5.782, 6.129], [-3.872, 9.63, 6.114], [-1.949, 9.636, 7.446], [-1.906, 5.8, 7.488], [-9.624, 13.481, 7.486], [1.911, 5.76, 7.52], [-5.801, 13.488, 7.52], [-5.761, 9.615, 7.531], [-1.945, 3.875, 8.834], [-5.775, 11.554, 8.864], [-1.929, 7.753, 8.849], [-5.741, 7.627, 8.866], [-9.662, 11.593, 8.881], [1.927, 3.812, 8.895], [-3.868, 4.02, 10.199], [-0.034, 3.815, 10.208], [-7.666, 7.74, 10.221], [-7.732, 11.507, 10.232], [-3.81, 7.616, 10.25], [-0.012, 0.038, 10.284], [0.008, 5.858, 11.364], [-4.234, 9.586, 11.421], [-7.315, 13.452, 11.482], [-7.626, 9.609, 11.648], [-0.414, 1.956, 11.736], [-3.309, 5.768, 11.894], [-0.862, 8.128, 12.856], [-5.621, 12.953, 12.872], [-3.583, 7.818, 12.909], [-7.945, 15.156, 12.938], [1.453, 5.724, 12.943], [-5.787, 9.895, 12.973], [-1.323, 5.57, 13.003], [1.069, 3.071, 13.113], [-3.23, 10.337, 13.124], [-8.179, 12.592, 13.239], [-5.012, 6.276, 13.802], [-9.701, 11.082, 13.856], [-2.718, 3.936, 13.838], [-7.464, 8.561, 13.864], [-0.411, 1.668, 14.058], [-6.548, 11.646, 14.495], [0.33, 4.69, 14.611], [-1.977, 7.151, 14.57], [-8.952, 14.079, 14.687], [-4.314, 9.307, 14.707], [-8.962, 9.399, 15.474], [-4.274, 4.732, 15.501], [-2.017, 2.446, 15.533], [-11.208, 11.661, 15.574], [-6.616, 7.019, 15.524], [-1.734, 5.06, 15.547], [-6.377, 9.646, 15.559], [-3.998, 7.27, 15.588], [-8.614, 11.96, 15.643], [0.593, 2.717, 15.738], [-4.831, 11.191, 16.472], [-7.109, 13.458, 16.518], [2.133, 4.256, 16.559], [-0.212, 6.547, 16.499], [-2.474, 8.823, 16.496], [-5.572, 8.083, 17.209], [-7.896, 10.374, 17.23], [-10.179, 12.698, 17.301], [-0.991, 3.499, 17.264], [-3.277, 5.76, 17.25], [-3.258, 10.408, 18.114], [-5.551, 12.704, 18.152], [-7.878, 15.026, 18.171], [1.35, 5.803, 18.158], [-0.952, 8.107, 18.166], [-5.837, 10.128, 18.207], [-8.129, 12.42, 18.243], [1.071, 3.201, 18.263], [-1.237, 5.537, 18.24], [-3.531, 7.819, 18.226], [-7.348, 8.595, 19.106], [-9.678, 10.901, 19.13], [-0.452, 1.658, 19.132], [-2.758, 4.0, 19.13], [-5.069, 6.314, 19.11], [-4.277, 9.384, 19.85], [-6.584, 11.666, 19.871], [-8.915, 13.982, 19.874], [0.316, 4.765, 19.876], [-1.999, 7.077, 19.883], [-6.61, 7.045, 20.766], [-8.906, 9.338, 20.754], [-11.242, 11.666, 20.773], [-2.006, 2.436, 20.755], [-4.327, 4.755, 20.759], [-6.319, 9.62, 20.841], [-8.631, 11.937, 20.837], [0.592, 2.713, 20.835], [-1.728, 5.03, 20.855], [-4.042, 7.342, 20.847], [-4.796, 11.146, 21.733], [-7.101, 13.469, 21.729], [2.122, 4.242, 21.723], [-0.198, 6.562, 21.729], [-2.517, 8.858, 21.754], [-5.586, 8.065, 22.504], [-7.876, 10.379, 22.478], [-10.191, 12.721, 22.464], [-0.969, 3.462, 22.477], [-3.292, 5.787, 22.49], [-3.258, 10.408, 23.405], [-5.544, 12.686, 23.362], [-7.876, 15.048, 23.34], [1.347, 5.795, 23.363], [-0.948, 8.101, 23.373], [-5.828, 10.118, 23.457], [-8.146, 12.434, 23.432], [1.083, 3.209, 23.44], [-1.229, 5.513, 23.441], [-3.54, 7.829, 23.486], [-7.353, 8.614, 24.382], [-9.668, 10.88, 24.305], [-0.467, 1.698, 24.335], [-2.742, 3.985, 24.347], [-5.062, 6.282, 24.395], [-4.319, 9.395, 25.138], [-6.577, 11.675, 25.094], [-8.932, 13.988, 25.044], [0.332, 4.77, 25.1], [-1.948, 7.041, 25.102]]}}, {"contact_face": "(001)", "contact_strains_percent": [6.7, -2.3], "area_angstrom2": 89.1, "formula": "Ga55Ni61P60Si50", "electron_barrier_eV": 1.19, "hole_barrier_eV": 1.04, "interface_energy_J_per_m2": 1.18, "k_mesh": [6, 2, 1], "largest_force_eV_per_angstrom": 0.118, "relaxation_settled": true, "thickest_mixed_layer_angstrom": 0.1, "contact_atoms": 111, "contact_atoms_over_3.6_angstrom_from_the_semiconductors": 70, "structure_from_the_learned_potential": {"lattice_angstrom": [[3.854, 3.854, 0.0], [-11.561, 11.561, 0.0], [-0.157, 0.494, 41.046]], "species": ["Ni", "Ni", "Ni", "Ni", "Ni", "Si", "Si", "Si", "Si", "Si", "Ni", "Si", "Si", "Si", "Si", "Si", "Ni", "Ni", "Ni", "Ni", "Ni", "Ni", "Ni", "Ga", "Ni", "Ni", "P", "P", "P", "P", "P", "P", "Ga", "Ga", "Ga", "Ga", "Ga", "Ga", "P", "P", "P", "P", "P", "P", "Ga", "Ga", "Ga", "Ga", "Ga", "Ga", "P", "P", "P", "P", "P", "P", "Ga", "Ga", "Ga", "Ga", "Ga", "Ga", "P", "P", "P", "P", "P", "P", "Ga", "Ga", "Ga", "Ga", "Ga", "Ga", "P", "P", "P", "P", "P", "P", "Ga", "Ga", "Ga", "Ga", "Ga", "Ga", "P", "P", "P", "P", "P", "P", "Ga", "Ga", "Ga", "Ga", "Ga", "Ga", "P", "P", "P", "P", "P", "P", "Ga", "Ga", "Ga", "Ga", "Ga", "Ga", "P", "P", "P", "P", "P", "P", "Ga", "Ga", "Ga", "Ga", "Ga", "Ga", "P", "P", "P", "P", "P", "P", "Ga", "Ga", "Ga", "Ga", "Ga", "Ga", "P", "P", "P", "P", "P", "P", "Ni", "Ni", "Ni", "Ni", "Ni", "Ni", "Ni", "Ni", "Ni", "Ni", "Si", "Si", "Si", "Si", "Si", "Ni", "Si", "Si", "Si", "Si", "Si", "Ni", "Ni", "Ni", "Ni", "Ni", "Ni", "Ni", "Ni", "Ni", "Ni", "Si", "Si", "Si", "Si", "Si", "Si", "Si", "Si", "Si", "Si", "Ni", "Ni", "Ni", "Ni", "Ni", "Ni", "Ni", "Ni", "Ni", "Ni", "Si", "Si", "Si", "Si", "Si", "Si", "Si", "Si", "Si", "Si", "Ni", "Ni", "Ni", "Ni", "Ni", "Ni", "Ni", "Ni", "Ni", "Ni", "Si", "Si", "Si", "Si", "Si", "Si", "Si", "Si", "Si", "Si", "Ni", "Ni", "Ni", "Ni", "Ni"], "cartesian_positions_angstrom": [[-2.694, 10.16, -16.831], [-7.098, 14.508, -16.86], [-4.912, 12.415, -16.87], [-0.516, 7.917, -16.648], [2.031, 5.368, -16.604], [-4.98, 10.138, -16.18], [-7.173, 12.278, -16.165], [2.136, 2.976, -16.211], [-0.247, 5.594, -16.069], [-2.824, 7.917, -16.053], [-1.871, 3.899, -15.619], [-5.413, 7.704, -15.474], [-9.642, 11.84, -15.51], [-7.515, 9.774, -15.403], [-0.166, 2.395, -15.289], [-3.493, 5.511, -15.152], [-3.78, 11.404, -14.702], [3.481, 4.046, -14.712], [-5.89, 13.505, -14.61], [-1.834, 9.405, -14.503], [-1.501, 5.862, -14.137], [-5.702, 9.475, -14.086], [1.648, 1.961, -14.106], [1.21, 5.79, -14.024], [-7.836, 11.599, -14.053], [-3.734, 7.406, -13.966], [-5.689, 11.587, -13.262], [-5.842, 7.46, -13.047], [-9.841, 11.462, -13.083], [-1.919, 3.986, -13.027], [-1.755, 7.751, -12.997], [1.922, 3.79, -12.925], [-3.94, 11.549, -11.624], [-7.694, 11.562, -11.644], [-0.033, 3.831, -11.592], [-3.734, 7.689, -11.541], [-3.782, 3.924, -11.533], [3.786, 3.861, -11.502], [-7.697, 9.641, -10.28], [-3.882, 9.632, -10.242], [0.01, 5.791, -10.232], [-7.71, 13.447, -10.228], [0.002, 1.94, -10.185], [-3.838, 5.811, -10.154], [-5.796, 9.626, -8.866], [-9.621, 9.627, -8.882], [-5.802, 5.796, -8.852], [1.917, 5.778, -8.841], [-9.626, 13.478, -8.838], [-1.894, 5.796, -8.829], [-5.78, 11.558, -7.512], [-9.632, 11.542, -7.5], [-5.795, 7.714, -7.491], [-1.925, 7.725, -7.486], [1.932, 3.848, -7.489], [-1.92, 3.855, -7.488], [-7.716, 7.708, -6.126], [-7.703, 11.562, -6.132], [0.006, 7.714, -6.125], [-3.856, 7.709, -6.128], [0.004, -0.001, -6.126], [0.004, 3.852, -6.124], [-7.708, 9.634, -4.769], [-7.708, 13.488, -4.769], [-3.854, 5.781, -4.769], [-3.854, 9.634, -4.769], [0.0, 1.927, -4.769], [0.0, 5.781, -4.769], [-5.781, 5.781, -3.406], [-5.781, 9.634, -3.406], [1.927, 5.781, -3.406], [-1.927, 5.781, -3.406], [-9.634, 9.634, -3.406], [1.927, 1.927, -3.406], [-5.781, 7.708, -2.044], [-5.781, 11.561, -2.044], [-1.927, 3.854, -2.044], [-1.927, 7.708, -2.044], [-9.634, 11.561, -2.044], [1.927, 3.854, -2.044], [0.0, 7.708, -0.681], [-3.854, 7.708, -0.681], [0.0, 0.0, -0.681], [0.0, 3.854, -0.681], [-3.854, 11.561, -0.681], [-7.708, 11.561, -0.681], [-3.854, 5.781, 0.681], [-3.854, 9.634, 0.681], [0.0, 1.927, 0.681], [0.0, 5.781, 0.681], [-7.708, 9.634, 0.681], [-7.708, 13.488, 0.681], [1.927, 5.781, 2.044], [-1.927, 5.781, 2.044], [-9.634, 9.634, 2.044], [1.927, 1.927, 2.044], [-5.781, 5.781, 2.044], [-5.781, 9.634, 2.044], [-1.927, 3.854, 3.406], [-1.927, 7.708, 3.406], [-9.634, 11.561, 3.406], [1.927, 3.854, 3.406], [-5.781, 7.708, 3.406], [-5.781, 11.561, 3.406], [0.0, 0.0, 4.769], [0.0, 3.854, 4.769], [-3.854, 11.561, 4.769], [-7.708, 11.561, 4.769], [0.0, 7.708, 4.769], [-3.854, 7.708, 4.769], [-0.004, 1.927, 6.138], [0.005, 5.782, 6.138], [-7.717, 9.634, 6.124], [-7.702, 13.493, 6.13], [-3.855, 5.776, 6.135], [-3.858, 9.628, 6.129], [-5.794, 9.602, 7.482], [1.936, 1.942, 7.48], [-9.63, 9.638, 7.498], [-1.933, 9.626, 7.498], [-1.924, 5.801, 7.496], [1.925, 5.781, 7.511], [-5.765, 11.538, 8.818], [-9.625, 11.594, 8.852], [-5.804, 7.687, 8.867], [-1.907, 3.866, 8.857], [-1.972, 7.711, 8.875], [1.928, 3.84, 8.886], [-7.678, 11.474, 10.146], [-3.865, 3.986, 10.168], [-3.871, 11.442, 10.242], [-0.0, 3.819, 10.229], [0.021, 0.076, 10.227], [-3.903, 7.747, 10.281], [-7.781, 9.517, 11.565], [-7.455, 13.552, 11.674], [0.147, 5.957, 11.662], [-3.936, 5.823, 11.638], [-3.954, 9.598, 11.763], [0.002, 1.807, 11.871], [-7.388, 11.452, 12.599], [-0.003, 3.944, 12.625], [-1.944, 6.0, 12.609], [-9.46, 13.404, 12.72], [-5.958, 9.226, 12.808], [-5.821, 6.056, 12.758], [-9.384, 9.539, 13.114], [-1.919, 2.014, 13.191], [-3.962, 4.122, 13.234], [-11.386, 11.487, 13.335], [-5.454, 11.182, 13.733], [-2.352, 7.879, 13.714], [1.795, 3.655, 14.02], [-0.268, 5.746, 14.064], [-7.684, 13.106, 14.106], [-3.904, 9.496, 14.188], [-5.438, 7.683, 14.41], [-7.862, 10.456, 14.688], [-2.9, 5.524, 14.694], [-0.734, 3.313, 14.729], [-10.129, 12.706, 14.829], [-7.716, 8.112, 15.117], [-5.233, 5.493, 15.217], [-0.868, 1.077, 15.472], [-10.15, 10.415, 15.429], [-2.964, 3.236, 15.426], [-3.46, 7.492, 15.819], [-5.829, 9.876, 15.76], [-8.243, 12.278, 16.151], [1.043, 3.003, 16.172], [-1.088, 5.135, 16.14], [-3.391, 9.93, 16.406], [-5.765, 12.26, 16.499], [-8.144, 14.634, 16.766], [1.188, 5.308, 16.842], [-1.08, 7.539, 16.618], [-4.684, 6.276, 17.352], [-7.005, 8.617, 17.289], [-9.418, 10.957, 17.588], [-0.181, 1.733, 17.657], [-2.425, 3.986, 17.592], [-4.629, 8.652, 17.913], [-6.954, 10.959, 17.939], [-9.391, 13.372, 18.187], [-0.092, 4.074, 18.268], [-2.351, 6.355, 18.089], [-6.585, 6.733, 18.59], [-8.862, 8.993, 18.649], [-11.278, 11.416, 18.89], [-2.036, 2.18, 18.967], [-4.318, 4.459, 18.792], [-2.824, 8.24, 19.326], [-5.096, 10.494, 19.223], [-7.424, 12.821, 19.25], [1.77, 3.641, 19.53], [-0.55, 5.96, 19.522], [-5.349, 7.978, 20.094], [-7.631, 10.262, 20.079], [-9.993, 12.637, 20.336], [-0.776, 3.426, 20.429], [-3.075, 5.702, 20.27], [-5.436, 5.63, 20.811], [-7.696, 7.893, 20.686], [-9.993, 10.185, 20.704], [-0.83, 1.04, 20.953], [-3.175, 3.357, 21.015], [-3.54, 7.587, 21.509], [-5.797, 9.848, 21.386], [-8.028, 12.098, 21.403], [1.109, 2.926, 21.668], [-1.281, 5.292, 21.694], [-3.454, 9.945, 22.054], [-5.697, 12.186, 21.992], [-8.001, 14.489, 22.016], [1.154, 5.313, 22.262], [-1.227, 7.659, 22.246], [-4.79, 6.379, 22.977], [-7.078, 8.624, 22.842], [-9.29, 10.851, 22.816], [-0.077, 1.618, 23.11], [-2.528, 4.013, 23.189], [-4.774, 8.776, 23.494], [-6.957, 10.953, 23.477], [-9.154, 13.163, 23.471], [-0.046, 4.074, 23.761], [-2.467, 6.454, 23.795]]}, "structure_relaxed_in_r2scan": {"lattice_angstrom": [[3.854, 3.854, 0.0], [-11.561, 11.561, 0.0], [-0.151, 0.451, 41.05]], "species": ["Ni", "Ni", "Ni", "Ni", "Ni", "Si", "Si", "Si", "Si", "Si", "Ni", "Si", "Si", "Si", "Si", "Si", "Ni", "Ni", "Ni", "Ni", "Ni", "Ni", "Ni", "Ga", "Ni", "Ni", "P", "P", "P", "P", "P", "P", "Ga", "Ga", "Ga", "Ga", "Ga", "Ga", "P", "P", "P", "P", "P", "P", "Ga", "Ga", "Ga", "Ga", "Ga", "Ga", "P", "P", "P", "P", "P", "P", "Ga", "Ga", "Ga", "Ga", "Ga", "Ga", "P", "P", "P", "P", "P", "P", "Ga", "Ga", "Ga", "Ga", "Ga", "Ga", "P", "P", "P", "P", "P", "P", "Ga", "Ga", "Ga", "Ga", "Ga", "Ga", "P", "P", "P", "P", "P", "P", "Ga", "Ga", "Ga", "Ga", "Ga", "Ga", "P", "P", "P", "P", "P", "P", "Ga", "Ga", "Ga", "Ga", "Ga", "Ga", "P", "P", "P", "P", "P", "P", "Ga", "Ga", "Ga", "Ga", "Ga", "Ga", "P", "P", "P", "P", "P", "P", "Ga", "Ga", "Ga", "Ga", "Ga", "Ga", "P", "P", "P", "P", "P", "P", "Ni", "Ni", "Ni", "Ni", "Ni", "Ni", "Ni", "Ni", "Ni", "Ni", "Si", "Si", "Si", "Si", "Si", "Ni", "Si", "Si", "Si", "Si", "Si", "Ni", "Ni", "Ni", "Ni", "Ni", "Ni", "Ni", "Ni", "Ni", "Ni", "Si", "Si", "Si", "Si", "Si", "Si", "Si", "Si", "Si", "Si", "Ni", "Ni", "Ni", "Ni", "Ni", "Ni", "Ni", "Ni", "Ni", "Ni", "Si", "Si", "Si", "Si", "Si", "Si", "Si", "Si", "Si", "Si", "Ni", "Ni", "Ni", "Ni", "Ni", "Ni", "Ni", "Ni", "Ni", "Ni", "Si", "Si", "Si", "Si", "Si", "Si", "Si", "Si", "Si", "Si", "Ni", "Ni", "Ni", "Ni", "Ni"], "cartesian_positions_angstrom": [[-2.726, 10.219, -16.835], [-7.141, 14.564, -16.848], [-4.902, 12.408, -16.879], [-0.496, 7.983, -16.654], [2.029, 5.376, -16.613], [-4.991, 10.145, -16.189], [-7.174, 12.325, -16.169], [2.114, 3.008, -16.201], [-0.265, 5.658, -16.0], [-2.816, 7.97, -16.063], [-1.879, 3.911, -15.618], [-5.416, 7.736, -15.481], [-9.625, 11.84, -15.506], [-7.528, 9.782, -15.412], [-0.177, 2.436, -15.291], [-3.431, 5.529, -15.107], [-3.784, 11.415, -14.716], [3.5, 4.072, -14.701], [-5.898, 13.521, -14.61], [-1.793, 9.44, -14.517], [-1.455, 5.751, -14.015], [-5.738, 9.51, -14.101], [1.63, 1.968, -14.118], [1.262, 5.71, -14.043], [-7.818, 11.592, -14.068], [-3.746, 7.458, -13.983], [-5.685, 11.598, -13.244], [-5.84, 7.499, -13.039], [-9.837, 11.482, -13.084], [-1.948, 3.877, -13.012], [-1.736, 7.732, -13.056], [1.933, 3.749, -12.892], [-3.932, 11.543, -11.615], [-7.69, 11.552, -11.656], [-0.043, 3.822, -11.598], [-3.712, 7.684, -11.575], [-3.811, 3.896, -11.54], [3.798, 3.85, -11.484], [-7.697, 9.635, -10.281], [-3.874, 9.62, -10.254], [-0.004, 5.774, -10.234], [-7.705, 13.435, -10.227], [0.001, 1.932, -10.181], [-3.837, 5.804, -10.182], [-5.788, 9.618, -8.876], [-9.619, 9.619, -8.883], [-5.794, 5.796, -8.871], [1.908, 5.769, -8.851], [-9.626, 13.472, -8.842], [-1.906, 5.786, -8.839], [-5.774, 11.551, -7.512], [-9.632, 11.539, -7.5], [-5.792, 7.709, -7.495], [-1.926, 7.722, -7.494], [1.933, 3.844, -7.488], [-1.925, 3.849, -7.489], [-7.713, 7.706, -6.131], [-7.702, 11.559, -6.139], [0.001, 7.712, -6.131], [-3.855, 7.708, -6.136], [0.005, -0.002, -6.13], [0.002, 3.849, -6.13], [-7.708, 9.634, -4.769], [-7.708, 13.488, -4.769], [-3.854, 5.781, -4.769], [-3.854, 9.634, -4.769], [0.0, 1.927, -4.769], [0.0, 5.781, -4.769], [-5.781, 5.781, -3.406], [-5.781, 9.634, -3.406], [1.927, 5.781, -3.406], [-1.927, 5.781, -3.406], [-9.634, 9.634, -3.406], [1.927, 1.927, -3.406], [-5.781, 7.708, -2.044], [-5.781, 11.561, -2.044], [-1.927, 3.854, -2.044], [-1.927, 7.708, -2.044], [-9.634, 11.561, -2.044], [1.927, 3.854, -2.044], [0.0, 7.708, -0.681], [-3.854, 7.708, -0.681], [0.0, 0.0, -0.681], [0.0, 3.854, -0.681], [-3.854, 11.561, -0.681], [-7.708, 11.561, -0.681], [-3.854, 5.781, 0.681], [-3.854, 9.634, 0.681], [0.0, 1.927, 0.681], [0.0, 5.781, 0.681], [-7.708, 9.634, 0.681], [-7.708, 13.488, 0.681], [1.927, 5.781, 2.044], [-1.927, 5.781, 2.044], [-9.634, 9.634, 2.044], [1.927, 1.927, 2.044], [-5.781, 5.781, 2.044], [-5.781, 9.634, 2.044], [-1.927, 3.854, 3.406], [-1.927, 7.708, 3.406], [-9.634, 11.561, 3.406], [1.927, 3.854, 3.406], [-5.781, 7.708, 3.406], [-5.781, 11.561, 3.406], [0.0, 0.0, 4.769], [0.0, 3.854, 4.769], [-3.854, 11.561, 4.769], [-7.708, 11.561, 4.769], [0.0, 7.708, 4.769], [-3.854, 7.708, 4.769], [0.003, 1.926, 6.138], [0.013, 5.782, 6.133], [-7.713, 9.636, 6.126], [-7.699, 13.493, 6.13], [-3.849, 5.776, 6.128], [-3.852, 9.631, 6.125], [-5.786, 9.609, 7.483], [1.941, 1.936, 7.487], [-9.631, 9.636, 7.504], [-1.924, 9.636, 7.491], [-1.916, 5.791, 7.486], [1.932, 5.778, 7.511], [-5.766, 11.54, 8.827], [-9.614, 11.587, 8.862], [-5.782, 7.696, 8.863], [-1.894, 3.863, 8.858], [-1.96, 7.71, 8.846], [1.933, 3.843, 8.89], [-7.672, 11.462, 10.171], [-3.863, 3.983, 10.137], [-3.86, 11.46, 10.22], [0.008, 3.817, 10.243], [0.027, 0.073, 10.22], [-3.87, 7.749, 10.27], [-7.754, 9.505, 11.586], [-7.475, 13.547, 11.655], [0.12, 5.967, 11.651], [-3.916, 5.809, 11.6], [-3.852, 9.619, 11.714], [0.006, 1.809, 11.854], [-7.408, 11.46, 12.609], [0.005, 3.945, 12.64], [-1.958, 6.024, 12.616], [-9.477, 13.43, 12.739], [-5.837, 9.221, 12.68], [-5.775, 6.001, 12.759], [-9.394, 9.513, 13.106], [-1.934, 2.022, 13.185], [-3.96, 4.104, 13.259], [-11.382, 11.502, 13.354], [-5.477, 11.151, 13.726], [-2.349, 7.866, 13.766], [1.798, 3.672, 14.018], [-0.276, 5.747, 14.064], [-7.697, 13.123, 14.101], [-3.886, 9.507, 14.161], [-5.48, 7.695, 14.394], [-7.875, 10.459, 14.676], [-2.904, 5.53, 14.713], [-0.762, 3.312, 14.719], [-10.121, 12.716, 14.854], [-7.754, 8.109, 15.126], [-5.238, 5.504, 15.241], [-0.864, 1.084, 15.48], [-10.152, 10.421, 15.426], [-2.98, 3.247, 15.433], [-3.489, 7.502, 15.831], [-5.84, 9.864, 15.76], [-8.235, 12.278, 16.156], [1.005, 3.026, 16.174], [-1.078, 5.117, 16.142], [-3.417, 9.926, 16.412], [-5.783, 12.256, 16.519], [-8.157, 14.625, 16.765], [1.176, 5.313, 16.855], [-1.1, 7.546, 16.636], [-4.691, 6.271, 17.365], [-7.02, 8.606, 17.289], [-9.422, 10.966, 17.573], [-0.188, 1.736, 17.663], [-2.432, 3.98, 17.593], [-4.651, 8.65, 17.902], [-6.971, 10.947, 17.947], [-9.407, 13.371, 18.192], [-0.112, 4.074, 18.293], [-2.347, 6.329, 18.096], [-6.591, 6.721, 18.599], [-8.885, 9.003, 18.656], [-11.282, 11.406, 18.878], [-2.048, 2.182, 18.976], [-4.317, 4.453, 18.804], [-2.825, 8.234, 19.309], [-5.1, 10.501, 19.214], [-7.424, 12.826, 19.253], [1.774, 3.65, 19.524], [-0.552, 5.967, 19.54], [-5.356, 7.973, 20.081], [-7.64, 10.255, 20.088], [-10.004, 12.633, 20.331], [-0.781, 3.421, 20.449], [-3.084, 5.708, 20.287], [-5.45, 5.637, 20.806], [-7.696, 7.892, 20.685], [-10.0, 10.194, 20.722], [-0.821, 1.037, 20.954], [-3.176, 3.374, 21.018], [-3.547, 7.604, 21.495], [-5.789, 9.852, 21.375], [-8.032, 12.101, 21.397], [1.127, 2.929, 21.667], [-1.279, 5.304, 21.708], [-3.457, 9.946, 22.056], [-5.704, 12.186, 21.986], [-8.005, 14.484, 22.036], [1.15, 5.317, 22.262], [-1.225, 7.679, 22.259], [-4.79, 6.378, 22.968], [-7.066, 8.623, 22.82], [-9.294, 10.846, 22.833], [-0.081, 1.639, 23.091], [-2.512, 4.015, 23.193], [-4.77, 8.759, 23.483], [-6.957, 10.955, 23.474], [-9.158, 13.151, 23.488], [-0.049, 4.082, 23.762], [-2.458, 6.463, 23.8]]}}, {"contact_face": "(001)", "contact_strains_percent": [3.0, 1.3], "area_angstrom2": 89.1, "formula": "Ga49Ni51P54Si40", "electron_barrier_eV": 1.26, "hole_barrier_eV": 0.97, "interface_energy_J_per_m2": 1.5, "k_mesh": [4, 4, 1], "largest_force_eV_per_angstrom": 0.107, "relaxation_settled": true, "thickest_mixed_layer_angstrom": 0.3, "contact_atoms": 91, "contact_atoms_over_3.6_angstrom_from_the_semiconductors": 49, "structure_from_the_learned_potential": {"lattice_angstrom": [[3.854, 7.707, 0.0], [-7.707, 7.707, 0.0], [0.94, 3.087, 35.686]], "species": ["Ni", "Ni", "Ni", "Ni", "Ni", "Si", "Si", "Si", "Si", "Si", "Si", "Si", "Si", "Si", "Si", "Ni", "Ni", "Ni", "Ni", "Ni", "Ni", "Ni", "Ni", "Ni", "Ni", "P", "P", "P", "P", "P", "Ni", "P", "Ga", "Ga", "Ga", "Ga", "Ga", "Ga", "P", "P", "P", "P", "P", "P", "Ga", "Ga", "Ga", "Ga", "Ga", "Ga", "P", "P", "P", "P", "P", "P", "Ga", "Ga", "Ga", "Ga", "Ga", "Ga", "P", "P", "P", "P", "P", "P", "Ga", "Ga", "Ga", "Ga", "Ga", "Ga", "P", "P", "P", "P", "P", "P", "Ga", "Ga", "Ga", "Ga", "Ga", "Ga", "P", "P", "P", "P", "P", "P", "Ga", "Ga", "Ga", "Ga", "Ga", "Ga", "P", "P", "P", "P", "P", "P", "Ga", "Ga", "Ga", "Ga", "Ga", "Ga", "P", "P", "P", "P", "P", "P", "Ga", "Ga", "Ga", "Ga", "Ga", "Ga", "P", "P", "P", "P", "P", "P", "Ni", "Ni", "Ni", "Ni", "Ga", "Ni", "Si", "Ni", "Ni", "Ni", "Ni", "Si", "Si", "Si", "Si", "Ni", "Si", "Si", "Si", "Si", "Si", "Ni", "Ni", "Ni", "Ni", "Ni", "Ni", "Ni", "Ni", "Ni", "Ni", "Si", "Si", "Si", "Si", "Si", "Si", "Si", "Si", "Si", "Si", "Ni", "Ni", "Ni", "Ni", "Ni", "Ni", "Ni", "Ni", "Ni", "Ni", "Si", "Si", "Si", "Si", "Si", "Si", "Si", "Si", "Si", "Si", "Ni", "Ni", "Ni", "Ni", "Ni"], "cartesian_positions_angstrom": [[-4.682, 6.884, -14.144], [-2.313, 2.275, -14.151], [-1.628, 8.357, -14.085], [-3.806, 13.016, -14.193], [0.71, 3.785, -14.102], [1.639, 5.942, -13.607], [-0.721, 10.561, -13.609], [-6.901, 7.501, -13.609], [-3.854, 9.102, -13.549], [-1.565, 4.449, -13.394], [-3.975, 5.38, -12.652], [-6.307, 9.916, -12.615], [2.197, 8.412, -12.702], [-2.98, 11.47, -12.579], [-0.88, 6.909, -12.456], [0.041, 8.983, -12.193], [-3.242, 7.577, -12.018], [-4.978, 12.4, -12.032], [-0.766, 2.754, -12.1], [-6.228, 5.922, -12.065], [1.252, 6.746, -11.49], [-4.386, 10.011, -11.512], [-0.945, 11.373, -11.497], [-7.497, 8.123, -11.492], [-2.147, 5.376, -11.317], [-4.071, 13.855, -10.564], [-0.076, 5.344, -10.392], [-3.793, 6.421, -10.104], [-0.002, 9.822, -10.216], [-3.624, 8.671, -10.042], [1.149, 3.568, -10.674], [-0.156, 1.958, -10.048], [-2.083, 13.536, -9.064], [-5.686, 9.562, -8.977], [1.886, 5.836, -8.919], [-1.83, 5.762, -8.761], [-1.805, 9.512, -8.811], [1.793, 9.712, -8.747], [-5.722, 11.55, -7.585], [-1.97, 11.575, -7.628], [-5.831, 7.681, -7.525], [1.894, 7.719, -7.483], [-1.841, 7.663, -7.384], [-1.948, 3.883, -7.398], [-0.011, 0.001, -6.132], [0.054, 3.851, -6.145], [0.043, 7.698, -6.06], [-3.928, 3.873, -6.14], [-3.873, 7.693, -6.148], [-3.834, 11.576, -6.155], [0.0, 1.927, -4.769], [0.0, 5.781, -4.769], [0.0, 9.634, -4.769], [-3.854, 5.781, -4.769], [-3.854, 9.634, -4.769], [-3.854, 13.488, -4.769], [-5.781, 5.781, -3.406], [-5.781, 9.634, -3.406], [1.927, 5.781, -3.406], [-1.927, 1.927, -3.406], [-1.927, 5.781, -3.406], [-1.927, 9.634, -3.406], [-5.781, 7.708, -2.044], [1.927, 3.854, -2.044], [1.927, 7.708, -2.044], [-1.927, 3.854, -2.044], [-1.927, 7.708, -2.044], [-1.927, 11.561, -2.044], [-3.854, 3.854, -0.681], [-3.854, 7.708, -0.681], [-3.854, 11.561, -0.681], [0.0, 0.0, -0.681], [0.0, 3.854, -0.681], [0.0, 7.708, -0.681], [-3.854, 5.781, 0.681], [-3.854, 9.634, 0.681], [-3.854, 13.488, 0.681], [0.0, 1.927, 0.681], [0.0, 5.781, 0.681], [0.0, 9.634, 0.681], [1.927, 9.634, 2.044], [-1.927, 5.781, 2.044], [-1.927, 9.634, 2.044], [-5.781, 5.781, 2.044], [-5.781, 9.634, 2.044], [1.927, 5.781, 2.044], [-1.927, 3.854, 3.406], [-1.927, 7.708, 3.406], [-1.927, 11.561, 3.406], [-5.781, 7.708, 3.406], [1.927, 3.854, 3.406], [1.927, 7.708, 3.406], [0.0, 0.0, 4.769], [0.0, 3.854, 4.769], [0.0, 7.708, 4.769], [-3.854, 3.854, 4.769], [-3.854, 7.708, 4.769], [-3.854, 11.561, 4.769], [-0.012, 1.914, 6.128], [-0.001, 5.78, 6.118], [0.002, 9.64, 6.121], [-3.844, 5.788, 6.138], [-3.851, 9.629, 6.156], [-3.86, 13.489, 6.141], [-5.774, 5.807, 7.487], [1.914, 9.623, 7.488], [-5.803, 9.601, 7.495], [-1.906, 5.786, 7.494], [1.905, 5.773, 7.495], [-1.896, 9.653, 7.502], [1.85, 3.825, 8.821], [-1.828, 7.716, 8.863], [-1.938, 3.844, 8.851], [-1.931, 11.606, 8.862], [1.901, 7.703, 8.866], [-5.786, 7.688, 8.908], [-3.922, 11.501, 10.129], [-3.77, 7.797, 10.143], [-3.858, 3.859, 10.195], [3.803, 7.681, 10.229], [-0.047, 3.828, 10.263], [0.041, 7.722, 10.346], [-4.252, 13.355, 11.543], [-3.801, 9.672, 11.547], [0.022, 1.904, 11.7], [-3.599, 6.048, 11.748], [0.08, 5.674, 11.755], [-0.005, 9.661, 11.808], [-3.366, 3.993, 12.514], [-2.06, 10.426, 12.745], [3.438, 7.547, 12.778], [-5.631, 9.306, 12.772], [-5.537, 6.842, 12.889], [1.807, 5.44, 13.08], [-1.781, 6.594, 13.117], [-1.856, 1.966, 13.151], [-0.676, 8.469, 13.5], [-3.341, 12.93, 13.48], [-0.848, 4.534, 13.504], [-4.15, 10.748, 13.827], [1.372, 7.568, 13.936], [-1.308, 12.072, 13.981], [0.331, 1.531, 14.096], [-3.365, 5.626, 14.41], [-2.55, 3.534, 14.706], [-4.869, 8.369, 14.808], [-4.035, 14.5, 14.999], [-1.709, 9.818, 14.987], [0.686, 4.986, 15.082], [-2.502, 7.694, 15.362], [-5.658, 6.12, 15.438], [-4.814, 12.291, 15.452], [0.644, 9.173, 15.506], [-0.451, 2.981, 15.538], [1.668, 6.85, 16.158], [-0.586, 11.496, 16.132], [-6.799, 8.451, 16.206], [-1.403, 5.275, 16.079], [-3.764, 9.957, 16.06], [-0.583, 7.512, 16.594], [-2.866, 12.163, 16.661], [-1.37, 1.332, 16.795], [-3.612, 6.042, 16.66], [-6.024, 10.675, 16.617], [2.46, 5.333, 17.658], [0.139, 9.964, 17.657], [-6.015, 6.882, 17.646], [-0.709, 3.826, 17.709], [-2.945, 8.448, 17.556], [0.179, 6.023, 18.144], [-2.127, 10.638, 18.156], [3.265, 7.526, 18.222], [-2.936, 4.477, 18.203], [-5.206, 9.134, 18.136], [-0.997, 8.323, 18.811], [-3.272, 12.96, 18.855], [-1.784, 2.151, 18.934], [-4.019, 6.808, 18.805], [1.324, 3.713, 18.818], [1.252, 7.66, 19.405], [-1.031, 12.265, 19.408], [0.539, 1.479, 19.355], [-1.782, 6.108, 19.37], [-4.11, 10.754, 19.358], [0.583, 5.232, 20.335], [-1.742, 9.83, 20.351], [-4.049, 14.477, 20.396], [-2.546, 3.687, 20.429], [-4.784, 8.318, 20.307], [-4.867, 12.279, 20.875], [0.494, 9.136, 21.003], [-5.623, 6.096, 20.886], [-0.238, 3.01, 20.834], [-2.535, 7.643, 20.885]]}, "structure_relaxed_in_r2scan": {"lattice_angstrom": [[3.854, 7.707, 0.0], [-7.707, 7.707, 0.0], [0.932, 3.091, 35.713]], "species": ["Ni", "Ni", "Ni", "Ni", "Ni", "Si", "Si", "Si", "Si", "Si", "Si", "Si", "Si", "Si", "Si", "Ni", "Ni", "Ni", "Ni", "Ni", "Ni", "Ni", "Ni", "Ni", "Ni", "P", "P", "P", "P", "P", "Ni", "P", "Ga", "Ga", "Ga", "Ga", "Ga", "Ga", "P", "P", "P", "P", "P", "P", "Ga", "Ga", "Ga", "Ga", "Ga", "Ga", "P", "P", "P", "P", "P", "P", "Ga", "Ga", "Ga", "Ga", "Ga", "Ga", "P", "P", "P", "P", "P", "P", "Ga", "Ga", "Ga", "Ga", "Ga", "Ga", "P", "P", "P", "P", "P", "P", "Ga", "Ga", "Ga", "Ga", "Ga", "Ga", "P", "P", "P", "P", "P", "P", "Ga", "Ga", "Ga", "Ga", "Ga", "Ga", "P", "P", "P", "P", "P", "P", "Ga", "Ga", "Ga", "Ga", "Ga", "Ga", "P", "P", "P", "P", "P", "P", "Ga", "Ga", "Ga", "Ga", "Ga", "Ga", "P", "P", "P", "P", "P", "P", "Ni", "Ni", "Ni", "Ni", "Ga", "Ni", "Si", "Ni", "Ni", "Ni", "Ni", "Si", "Si", "Si", "Si", "Ni", "Si", "Si", "Si", "Si", "Si", "Ni", "Ni", "Ni", "Ni", "Ni", "Ni", "Ni", "Ni", "Ni", "Ni", "Si", "Si", "Si", "Si", "Si", "Si", "Si", "Si", "Si", "Si", "Ni", "Ni", "Ni", "Ni", "Ni", "Ni", "Ni", "Ni", "Ni", "Ni", "Si", "Si", "Si", "Si", "Si", "Si", "Si", "Si", "Si", "Si", "Ni", "Ni", "Ni", "Ni", "Ni"], "cartesian_positions_angstrom": [[-4.662, 6.873, -14.141], [-2.312, 2.264, -14.158], [-1.606, 8.355, -14.107], [-3.799, 13.015, -14.207], [0.698, 3.787, -14.141], [1.631, 5.958, -13.613], [-0.721, 10.555, -13.615], [-6.88, 7.495, -13.604], [-3.846, 9.097, -13.56], [-1.573, 4.454, -13.395], [-3.958, 5.368, -12.633], [-6.282, 9.97, -12.645], [2.188, 8.408, -12.689], [-2.993, 11.486, -12.593], [-0.866, 6.92, -12.444], [0.036, 8.993, -12.172], [-3.241, 7.572, -12.01], [-5.052, 12.34, -12.09], [-0.749, 2.753, -12.106], [-6.19, 5.943, -12.039], [1.282, 6.725, -11.494], [-4.371, 10.007, -11.506], [-0.986, 11.368, -11.53], [-7.497, 8.101, -11.482], [-2.112, 5.38, -11.289], [-4.134, 13.806, -10.62], [-0.044, 5.313, -10.392], [-3.79, 6.455, -10.096], [-0.014, 9.903, -10.203], [-3.598, 8.669, -10.037], [1.16, 3.511, -10.664], [-0.172, 1.918, -10.039], [-2.09, 13.523, -9.102], [-5.681, 9.604, -8.963], [1.875, 5.866, -8.903], [-1.831, 5.737, -8.778], [-1.79, 9.509, -8.792], [1.782, 9.703, -8.75], [-5.726, 11.576, -7.563], [-1.978, 11.581, -7.62], [-5.83, 7.687, -7.554], [1.889, 7.734, -7.465], [-1.839, 7.642, -7.389], [-1.954, 3.875, -7.399], [-0.006, 0.003, -6.141], [0.046, 3.852, -6.146], [0.038, 7.695, -6.055], [-3.929, 3.875, -6.144], [-3.875, 7.686, -6.16], [-3.84, 11.579, -6.149], [0.0, 1.927, -4.769], [0.0, 5.781, -4.769], [0.0, 9.634, -4.769], [-3.854, 5.781, -4.769], [-3.854, 9.634, -4.769], [-3.854, 13.488, -4.769], [-5.781, 5.781, -3.406], [-5.781, 9.634, -3.406], [1.927, 5.781, -3.406], [-1.927, 1.927, -3.406], [-1.927, 5.781, -3.406], [-1.927, 9.634, -3.406], [-5.781, 7.708, -2.044], [1.927, 3.854, -2.044], [1.927, 7.708, -2.044], [-1.927, 3.854, -2.044], [-1.927, 7.708, -2.044], [-1.927, 11.561, -2.044], [-3.854, 3.854, -0.681], [-3.854, 7.708, -0.681], [-3.854, 11.561, -0.681], [0.0, 0.0, -0.681], [0.0, 3.854, -0.681], [0.0, 7.708, -0.681], [-3.854, 5.781, 0.681], [-3.854, 9.634, 0.681], [-3.854, 13.488, 0.681], [0.0, 1.927, 0.681], [0.0, 5.781, 0.681], [0.0, 9.634, 0.681], [1.927, 9.634, 2.044], [-1.927, 5.781, 2.044], [-1.927, 9.634, 2.044], [-5.781, 5.781, 2.044], [-5.781, 9.634, 2.044], [1.927, 5.781, 2.044], [-1.927, 3.854, 3.406], [-1.927, 7.708, 3.406], [-1.927, 11.561, 3.406], [-5.781, 7.708, 3.406], [1.927, 3.854, 3.406], [1.927, 7.708, 3.406], [0.0, 0.0, 4.769], [0.0, 3.854, 4.769], [0.0, 7.708, 4.769], [-3.854, 3.854, 4.769], [-3.854, 7.708, 4.769], [-3.854, 11.561, 4.769], [-0.014, 1.915, 6.124], [0.004, 5.78, 6.114], [0.007, 9.639, 6.116], [-3.845, 5.787, 6.136], [-3.845, 9.629, 6.151], [-3.86, 13.49, 6.139], [-5.777, 5.798, 7.491], [1.915, 9.616, 7.492], [-5.802, 9.599, 7.484], [-1.903, 5.781, 7.484], [1.907, 5.777, 7.496], [-1.89, 9.653, 7.501], [1.854, 3.822, 8.807], [-1.817, 7.71, 8.843], [-1.932, 3.84, 8.843], [-1.926, 11.599, 8.866], [1.896, 7.7, 8.878], [-5.782, 7.691, 8.898], [-3.921, 11.483, 10.123], [-3.754, 7.802, 10.114], [-3.842, 3.892, 10.194], [3.808, 7.679, 10.225], [-0.036, 3.828, 10.248], [0.026, 7.716, 10.365], [-4.22, 13.352, 11.522], [-3.807, 9.658, 11.534], [0.025, 1.9, 11.704], [-3.578, 6.055, 11.726], [0.061, 5.648, 11.759], [-0.011, 9.68, 11.795], [-3.408, 4.009, 12.516], [-2.078, 10.428, 12.741], [3.427, 7.572, 12.774], [-5.62, 9.28, 12.782], [-5.542, 6.849, 12.851], [1.828, 5.455, 13.049], [-1.788, 6.602, 13.129], [-1.87, 1.965, 13.149], [-0.668, 8.478, 13.488], [-3.35, 12.949, 13.47], [-0.888, 4.549, 13.52], [-4.184, 10.757, 13.813], [1.357, 7.543, 13.925], [-1.326, 12.078, 13.978], [0.332, 1.552, 14.081], [-3.362, 5.601, 14.44], [-2.546, 3.509, 14.718], [-4.863, 8.344, 14.805], [-4.047, 14.518, 14.987], [-1.715, 9.834, 14.959], [0.71, 4.97, 15.031], [-2.505, 7.702, 15.378], [-5.677, 6.12, 15.451], [-4.784, 12.304, 15.465], [0.602, 9.152, 15.518], [-0.42, 2.981, 15.544], [1.648, 6.842, 16.144], [-0.587, 11.494, 16.141], [-6.785, 8.458, 16.2], [-1.374, 5.284, 16.073], [-3.764, 9.953, 16.052], [-0.6, 7.52, 16.636], [-2.857, 12.161, 16.688], [-1.381, 1.337, 16.793], [-3.606, 6.043, 16.666], [-6.008, 10.691, 16.623], [2.459, 5.342, 17.656], [0.147, 9.966, 17.669], [-6.023, 6.888, 17.651], [-0.707, 3.817, 17.69], [-2.947, 8.445, 17.562], [0.174, 6.024, 18.159], [-2.132, 10.635, 18.17], [3.258, 7.542, 18.24], [-2.926, 4.49, 18.213], [-5.192, 9.147, 18.146], [-1.003, 8.328, 18.835], [-3.278, 12.967, 18.874], [-1.773, 2.155, 18.951], [-4.032, 6.813, 18.822], [1.319, 3.715, 18.816], [1.24, 7.669, 19.414], [-1.034, 12.265, 19.422], [0.547, 1.491, 19.369], [-1.789, 6.116, 19.395], [-4.104, 10.755, 19.393], [0.575, 5.23, 20.341], [-1.748, 9.836, 20.362], [-4.06, 14.487, 20.41], [-2.535, 3.686, 20.43], [-4.79, 8.334, 20.316], [-4.873, 12.276, 20.895], [0.484, 9.14, 21.028], [-5.631, 6.092, 20.904], [-0.227, 3.011, 20.872], [-2.539, 7.64, 20.911]]}}], "notes_on_the_results": {"notes": ["in cells 1, 2, 3 and 4 the two interfaces together are rich in the semiconductor's anions, as the search could choose among a face's endings and add atoms; a real contact with fewer to draw on could have another barrier", "the search could add or remove atoms at the chemical potentials given, as if from a reservoir, and the interface energy includes what that gained; had the two crystals been their only source, with pure elements left over, the same cells would give 2.04 J/m², or less if those elements reacted in turn"]}, "run_times": ["structure search with the learned potential PET-MAD, 6 runs (131 to 245 atoms): 503 to 1,375 s each on 16 vCPUs (AMD EPYC, Intel Xeon).", "r²SCAN relaxation in our DFT code, 2 runs (194 to 245 atoms): 539 to 984 s each on 16 vCPUs (Intel Xeon).", "r²SCAN single point in our DFT code (245 atoms): 1,072 s on 60 vCPUs (AMD EPYC).", "r²SCAN relaxation in our DFT code, 2 runs (226 to 244 atoms): 293 to 407 s each on 60 vCPUs (AMD EPYC).", "r²SCAN single point in our DFT code, 3 runs (194 to 244 atoms): 222 to 237 s each on 60 vCPUs (AMD EPYC)."]}